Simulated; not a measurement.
{"material": "amorphous Si₀.₉Al₀.₁O₁.₉₅ on InAs", "family": "amorphous insulators on silicon, germanium and other cubic channels", "design": {"channel": "InAs", "host": "Si", "guest": "Al", "share": 0.1, "nitrogen": 0}, "what": "one periodic stack of amorphous Si₀.₉Al₀.₁O₁.₉₅ and InAs(001), with two interfaces", "formula": "Al6In48As40O127Si53", "method": "A stack is periodic, with two abrupt interfaces on InAs(001), and has no native oxide, interlayer, hydrogen or fixed charge. Both of the channel's faces end in In. The insulator has just enough extra anions to take the electrons of the faces' cut bonds. The insulator was melted and quenched between the faces by the learned potential PET-MAD, with every mass set to 25 u, under restraints that keep the channel whole, its back bonds free of anions, the anions apart and the film unpolarised. Then r²SCAN relaxed it for up to about eight steps at one k-point, with the channel's inner planes held, and lined up the two sides by the potentials at their atoms. The insulator's edges are medians over 6 cells of the glass alone, which PET-MAD quenched and r²SCAN relaxed. They are from PBE0 with 1/ε∞ of exact exchange, in one snapshot of PET-MAD's zero-point and 300 K vibrations. The channel's edges are HSE06's at r²SCAN's lattice, with the valence edge raised as spin–orbit coupling raises r²SCAN's. The code is our DFT code, but for the channel's lattice and spin–orbit shift and the glass's ε∞, which are VASP's.", "check_against_measurements": {"summary": "This method failed its check, against internal photoemission from one group on 12 channels and photoemission from seven groups on silicon. Between channels, a change in the insulator's conduction edge over the channel's valence edge was 0.68 eV off (root mean square), where 0.5 was allowed and predicting no change gives 0.70. A change of insulator was 0.69 eV off for electrons, against 0.64, and 0.87 for holes, against 0.92. Without silica, both were about twice as far off as predicting no change. Against internal photoemission, the conduction edges of insulators other than silica lay 0.5 eV too low on silicon, on average, and 0.5 eV too high on germanium. Barriers for holes were 0.7 eV too high on average, and Al₂O₃'s and HfO₂'s on silicon 0.9 to 2.3 eV too high. Nine of the alloy channels weren't compared, SiGe among them. The channel's gap, which the barrier for electrons subtracts, is unchecked, as are the density, the permittivity and the bonds.", "properties": {}}, "caveats": ["The potential feels no long-range field, and it sets where the ions near the interface end up, and so the interface's dipole. Melting eight pairs again in r²SCAN moved their mean barriers by up to 0.7 eV, and the standard errors leave that out.", "A stack has a gap if r²SCAN gives it over 0.3 eV at its one k-point. The others are averaged in, and the mean is unsound if they are the majority.", "By our own rule, a cell is partly crystallised if its cations' strongest Bragg peak is over half a perfect crystal's. Glassy ones have 0.15 to 0.4 of it, and some lie between.", "The hybrid's gaps of these glasses can miss those of real films by about 2 eV either way. Silica's is 9.9 eV against a measured 8.9 (Afanas'ev and Stesmans, 2000)."], "this_stack": {"electron_barrier_ev": 4.774, "hole_barrier_ev": 4.308, "r2scan_gap_at_one_k_point_ev": 1.228}, "mean_of_all_stacks": {"electron_barrier_ev": 5.261, "hole_barrier_ev": 3.821, "percent_with_a_gap": 100.0}, "partly_crystallised": false, "strongest_bragg_peak_of_the_cations": 0.237, "mean_atom_of_the_channel_faces": {"bonds_to_insulator_anions": 2.562, "bonds_to_insulator_cations": 0.188, "bonds_along_the_face": 0.0, "share_with_under_four_bonds": 0.0}, "largest_force_left_ev_angstrom": 0.043, "quench_ps": 13.8, "structure_from_learned_potential": {"lattice_angstrom": [[12.219, 0.0, 0.0], [0.0, 12.219, 0.0], [0.0, 0.0, 33.84]], "sites_fractional": [["In", 0.0059, 0.024, 0.4477], ["In", 0.2549, 0.2666, 0.4304], ["In", 0.0256, 0.534, 0.455], ["In", 0.2155, 0.7447, 0.4542], ["In", 0.5348, 0.0035, 0.4548], ["In", 0.7244, 0.2266, 0.4571], ["In", 0.4898, 0.5197, 0.442], ["In", 0.7447, 0.8004, 0.455], ["As", 0.1134, 0.3945, 0.398], ["As", 0.3854, 0.1147, 0.4073], ["As", 0.1171, 0.8819, 0.4047], ["As", 0.3595, 0.6483, 0.4034], ["As", 0.629, 0.3805, 0.4104], ["As", 0.869, 0.14, 0.4058], ["As", 0.6293, 0.8901, 0.3984], ["As", 0.8694, 0.6406, 0.4142], ["In", 0.9993, 0.2525, 0.3592], ["In", 0.2515, 0.0001, 0.3612], ["In", 0.9948, 0.7502, 0.3622], ["In", 0.2542, 0.5066, 0.3584], ["In", 0.5053, 0.2532, 0.3627], ["In", 0.7624, 0.0115, 0.358], ["In", 0.5013, 0.754, 0.3595], ["In", 0.7558, 0.5052, 0.3644], ["As", 0.125, 0.125, 0.3159], ["As", 0.375, 0.375, 0.3159], ["As", 0.125, 0.625, 0.3159], ["As", 0.375, 0.875, 0.3159], ["As", 0.625, 0.125, 0.3159], ["As", 0.875, 0.375, 0.3159], ["As", 0.625, 0.625, 0.3159], ["As", 0.875, 0.875, 0.3159], ["In", 0.0, 0.0, 0.2708], ["In", 0.25, 0.25, 0.2708], ["In", 0.0, 0.5, 0.2708], ["In", 0.25, 0.75, 0.2708], ["In", 0.5, 0.0, 0.2708], ["In", 0.75, 0.25, 0.2708], ["In", 0.5, 0.5, 0.2708], ["In", 0.75, 0.75, 0.2708], ["As", 0.125, 0.375, 0.2257], ["As", 0.375, 0.125, 0.2257], ["As", 0.125, 0.875, 0.2257], ["As", 0.375, 0.625, 0.2257], ["As", 0.625, 0.375, 0.2257], ["As", 0.875, 0.125, 0.2257], ["As", 0.625, 0.875, 0.2257], ["As", 0.875, 0.625, 0.2257], ["In", 0.0, 0.25, 0.1805], ["In", 0.25, 0.0, 0.1805], ["In", 0.0, 0.75, 0.1805], ["In", 0.25, 0.5, 0.1805], ["In", 0.5, 0.25, 0.1805], ["In", 0.75, 0.0, 0.1805], ["In", 0.5, 0.75, 0.1805], ["In", 0.75, 0.5, 0.1805], ["As", 0.125, 0.125, 0.1354], ["As", 0.375, 0.375, 0.1354], ["As", 0.125, 0.625, 0.1354], ["As", 0.375, 0.875, 0.1354], ["As", 0.625, 0.125, 0.1354], ["As", 0.875, 0.375, 0.1354], ["As", 0.625, 0.625, 0.1354], ["As", 0.875, 0.875, 0.1354], ["In", 0.9896, 0.0124, 0.0892], ["In", 0.2397, 0.2602, 0.0929], ["In", 0.9901, 0.5125, 0.0911], ["In", 0.2456, 0.7516, 0.0907], ["In", 0.4984, 0.004, 0.0941], ["In", 0.748, 0.2529, 0.0881], ["In", 0.5019, 0.4988, 0.0899], ["In", 0.7543, 0.7462, 0.0914], ["As", 0.1295, 0.4012, 0.051], ["As", 0.371, 0.1305, 0.0553], ["As", 0.1236, 0.888, 0.048], ["As", 0.3625, 0.6138, 0.0474], ["As", 0.6345, 0.3854, 0.0407], ["As", 0.8779, 0.1439, 0.0372], ["As", 0.6296, 0.8812, 0.0527], ["As", 0.8793, 0.64, 0.0393], ["In", 0.0264, 0.2889, 0.9979], ["In", 0.2422, 0.0253, 0.0076], ["In", 0.0181, 0.7705, 0.9968], ["In", 0.2613, 0.4836, 0.9922], ["In", 0.4918, 0.2495, 0.0097], ["In", 0.7587, 0.9826, 0.0035], ["In", 0.4756, 0.7687, 0.0183], ["In", 0.7775, 0.502, 0.9922], ["O", 0.3758, 0.0018, 0.5326], ["O", 0.9791, 0.1473, 0.7899], ["O", 0.7511, 0.7612, 0.8607], ["O", 0.4077, 0.3446, 0.7159], ["Si", 0.7898, 0.9364, 0.605], ["Si", 0.3226, 0.4672, 0.8144], ["Si", 0.4374, 0.0863, 0.771], ["O", 0.7929, 0.5869, 0.727], ["O", 0.8722, 0.9309, 0.4807], ["O", 0.122, 0.693, 0.7758], ["O", 0.4386, 0.99, 0.9233], ["O", 0.8252, 0.6629, 0.6573], ["Al", 0.3096, 0.0766, 0.8986], ["O", 0.3771, 0.8882, 0.9908], ["O", 0.8137, 0.1769, 0.8924], ["O", 0.7229, 0.4805, 0.6305], ["O", 0.6946, 0.5469, 0.8651], ["Si", 0.3624, 0.4569, 0.5752], ["Si", 0.0366, 0.7126, 0.5286], ["Si", 0.6584, 0.0477, 0.8156], ["Si", 0.114, 0.5427, 0.8662], ["O", 0.7562, 0.6251, 0.5797], ["O", 0.9904, 0.6536, 0.711], ["Si", 0.7093, 0.7372, 0.5627], ["O", 0.5748, 0.0852, 0.7766], ["Si", 0.7063, 0.6555, 0.8376], ["Si", 0.0276, 0.9178, 0.6433], ["O", 0.1351, 0.5257, 0.6383], ["O", 0.8292, 0.2365, 0.5031], ["O", 0.1714, 0.1785, 0.9915], ["O", 0.2807, 0.9844, 0.6693], ["Si", 0.1324, 0.4272, 0.6055], ["Si", 0.7261, 0.4531, 0.8974], ["Si", 0.9422, 0.1733, 0.902], ["O", 0.8996, 0.0168, 0.735], ["O", 0.198, 0.3298, 0.4907], ["O", 0.2467, 0.1747, 0.5366], ["Si", 0.8219, 0.7779, 0.8999], ["O", 0.6082, 0.1291, 0.4798], ["Si", 0.2296, 0.6744, 0.9345], ["O", 0.0469, 0.4974, 0.7607], ["O", 0.6676, 0.3345, 0.8879], ["Si", 0.6979, 0.3551, 0.6414], ["Si", 0.5031, 0.2677, 0.6009], ["O", 0.3822, 0.2145, 0.7823], ["O", 0.5376, 0.638, 0.4821], ["O", 0.3381, 0.538, 0.6643], ["O", 0.1239, 0.1368, 0.4715], ["Si", 0.343, 0.9002, 0.9449], ["O", 0.6975, 0.9979, 0.6307], ["O", 0.013, 0.8694, 0.7672], ["O", 0.6349, 0.9348, 0.9516], ["Si", 0.2697, 0.4453, 0.489], ["O", 0.2775, 0.4076, 0.7738], ["O", 0.0284, 0.897, 0.6902], ["O", 0.0576, 0.868, 0.9262], ["Si", 0.3977, 0.9714, 0.6905], ["O", 0.3992, 0.8212, 0.8352], ["O", 0.3518, 0.3218, 0.9832], ["O", 0.2231, 0.5158, 0.8416], ["O", 0.0877, 0.8193, 0.6204], ["O", 0.3979, 0.0568, 0.7276], ["Si", 0.8045, 0.5788, 0.6211], ["Si", 0.9456, 0.8954, 0.7277], ["O", 0.9805, 0.8306, 0.5396], ["O", 0.3625, 0.406, 0.4573], ["O", 0.7899, 0.644, 0.8013], ["O", 0.5548, 0.7263, 0.9692], ["O", 0.3005, 0.5674, 0.9413], ["O", 0.6826, 0.0176, 0.7068], ["O", 0.0625, 0.705, 0.4818], ["Si", 0.2182, 0.0695, 0.6405], ["Si", 0.3131, 0.9171, 0.8273], ["O", 0.7324, 0.8195, 0.5982], ["Si", 0.9257, 0.3185, 0.5138], ["Si", 0.3142, 0.8822, 0.5284], ["O", 0.013, 0.55, 0.835], ["O", 0.6379, 0.5147, 0.7757], ["O", 0.2553, 0.8669, 0.571], ["Si", 0.1886, 0.7733, 0.5945], ["O", 0.3986, 0.575, 0.5924], ["O", 0.902, 0.9302, 0.6296], ["O", 0.858, 0.9076, 0.9011], ["Si", 0.3741, 0.6348, 0.6341], ["O", 0.9046, 0.9071, 0.9779], ["O", 0.1897, 0.2111, 0.8208], ["O", 0.8852, 0.4015, 0.5493], ["O", 0.5239, 0.6829, 0.7344], ["O", 0.4134, 0.848, 0.7063], ["O", 0.0191, 0.1719, 0.8639], ["O", 0.1973, 0.3868, 0.6894], ["Si", 0.5049, 0.2951, 0.6876], ["O", 0.8586, 0.4325, 0.8943], ["O", 0.7775, 0.7852, 0.5231], ["Si", 0.2437, 0.2609, 0.9621], ["Si", 0.5553, 0.0429, 0.9422], ["Si", 0.214, 0.512, 0.6766], ["O", 0.8495, 0.8051, 0.7181], ["O", 0.4006, 0.783, 0.5201], ["Si", 0.8618, 0.6787, 0.7033], ["Si", 0.32, 0.2331, 0.8308], ["O", 0.2185, 0.2295, 0.7348], ["O", 0.0233, 0.3447, 0.8161], ["Si", 0.1451, 0.2155, 0.5094], ["O", 0.1888, 0.5915, 0.7129], ["Al", 0.9531, 0.2952, 0.654], ["O", 0.2152, 0.8793, 0.7978], ["O", 0.5545, 0.2027, 0.7148], ["Si", 0.8677, 0.8893, 0.5261], ["Si", 0.1013, 0.8127, 0.7959], ["O", 0.137, 0.6966, 0.5596], ["Si", 0.627, 0.9598, 0.6699], ["O", 0.4513, 0.2571, 0.6455], ["Si", 0.3427, 0.108, 0.5599], ["O", 0.586, 0.6972, 0.8205], ["Si", 0.6165, 0.7981, 0.9376], ["O", 0.2121, 0.1893, 0.6597], ["Si", 0.8656, 0.1007, 0.7698], ["O", 0.4749, 0.6946, 0.6552], ["Si", 0.962, 0.4137, 0.9231], ["O", 0.5836, 0.8515, 0.486], ["O", 0.0857, 0.4721, 0.5638], ["O", 0.2598, 0.3956, 0.5971], ["O", 0.2313, 0.8761, 0.4921], ["O", 0.977, 0.2787, 0.9291], ["Si", 0.51, 0.7585, 0.6961], ["O", 0.5557, 0.801, 0.8966], ["O", 0.4149, 0.5515, 0.8023], ["O", 0.3766, 0.1527, 0.8603], ["Si", 0.9569, 0.5047, 0.5631], ["Si", 0.765, 0.5428, 0.771], ["O", 0.1422, 0.6842, 0.9702], ["Al", 0.5363, 0.8214, 0.8464], ["Si", 0.6857, 0.204, 0.8834], ["Al", 0.6637, 0.1348, 0.7327], ["O", 0.5459, 0.1049, 0.9835], ["O", 0.1949, 0.5447, 0.4736], ["O", 0.3824, 0.0092, 0.8021], ["Si", 0.5236, 0.7469, 0.5079], ["Si", 0.1562, 0.2618, 0.6937], ["O", 0.2866, 0.0737, 0.6006], ["O", 0.6355, 0.2797, 0.608], ["O", 0.743, 0.7555, 0.9375], ["O", 0.3569, 0.3575, 0.8395], ["Si", 0.32, 0.3058, 0.7482], ["O", 0.1605, 0.3652, 0.9609], ["O", 0.4677, 0.3802, 0.5795], ["O", 0.6169, 0.8293, 0.6811], ["O", 0.6945, 0.4915, 0.9411], ["O", 0.9498, 0.6116, 0.5346], ["O", 0.9284, 0.7025, 0.9025], ["O", 0.6061, 0.9422, 0.8342], ["O", 0.0687, 0.4659, 0.9017], ["O", 0.8249, 0.9741, 0.5598], ["O", 0.5847, 0.7267, 0.5502], ["O", 0.9692, 0.072, 0.9311], ["O", 0.025, 0.2514, 0.6946], ["Al", 0.0477, 0.7707, 0.8875], ["O", 0.6544, 0.1619, 0.84], ["O", 0.7841, 0.0329, 0.8008], ["O", 0.6108, 0.1284, 0.9122], ["Si", 0.9807, 0.4616, 0.7999], ["O", 0.052, 0.8058, 0.8394], ["O", 0.1493, 0.6605, 0.8917], ["Si", 0.0546, 0.2171, 0.8205], ["O", 0.4544, 0.1729, 0.5719], ["O", 0.7831, 0.1905, 0.7515], ["O", 0.2728, 0.7168, 0.625], ["O", 0.3293, 0.4754, 0.5297], ["Si", 0.085, 0.612, 0.7409], ["O", 0.8527, 0.4516, 0.7875], ["O", 0.3038, 0.7846, 0.9264], ["O", 0.2496, 0.9943, 0.945], ["O", 0.9639, 0.395, 0.478], ["O", 0.2755, 0.1987, 0.923], ["Al", 0.5291, 0.6099, 0.779], ["O", 0.5006, 0.0012, 0.662], ["O", 0.8146, 0.2992, 0.6526], ["O", 0.609, 0.3723, 0.6771], ["O", 0.2658, 0.9694, 0.8676], ["O", 0.9237, 0.5326, 0.6084], ["O", 0.935, 0.4423, 0.9693], ["O", 0.0322, 0.2467, 0.5312], ["Si", 0.95, 0.9417, 0.9336], ["O", 0.0931, 0.03, 0.6335], ["O", 0.0508, 0.3321, 0.6204]]}, "structure_after_r2scan": {"lattice_angstrom": [[12.219, 0.0, 0.0], [0.0, 12.219, 0.0], [0.0, 0.0, 33.84]], "sites_fractional": [["In", 0.0112, 0.0128, 0.449], ["In", 0.2592, 0.2569, 0.4306], ["In", 0.0344, 0.5197, 0.4559], ["In", 0.2218, 0.7289, 0.4571], ["In", 0.5491, 0.9936, 0.4542], ["In", 0.7327, 0.2202, 0.4577], ["In", 0.4993, 0.511, 0.4428], ["In", 0.7542, 0.7859, 0.4538], ["As", 0.1205, 0.3885, 0.3983], ["As", 0.3906, 0.1066, 0.4082], ["As", 0.1249, 0.872, 0.4069], ["As", 0.366, 0.6416, 0.4055], ["As", 0.6356, 0.3733, 0.4104], ["As", 0.8756, 0.1323, 0.4067], ["As", 0.6378, 0.8795, 0.3978], ["As", 0.8763, 0.6302, 0.4147], ["In", 0.9991, 0.2513, 0.3597], ["In", 0.2507, 0.9983, 0.362], ["In", 0.9954, 0.7493, 0.3631], ["In", 0.2565, 0.5074, 0.3588], ["In", 0.5045, 0.2507, 0.3636], ["In", 0.7627, 0.0112, 0.3582], ["In", 0.4997, 0.7521, 0.3599], ["In", 0.7562, 0.5044, 0.3644], ["As", 0.125, 0.125, 0.3159], ["As", 0.375, 0.375, 0.3159], ["As", 0.125, 0.625, 0.3159], ["As", 0.375, 0.875, 0.3159], ["As", 0.625, 0.125, 0.3159], ["As", 0.875, 0.375, 0.3159], ["As", 0.625, 0.625, 0.3159], ["As", 0.875, 0.875, 0.3159], ["In", 0.0, 0.0, 0.2708], ["In", 0.25, 0.25, 0.2708], ["In", 0.0, 0.5, 0.2708], ["In", 0.25, 0.75, 0.2708], ["In", 0.5, 0.0, 0.2708], ["In", 0.75, 0.25, 0.2708], ["In", 0.5, 0.5, 0.2708], ["In", 0.75, 0.75, 0.2708], ["As", 0.125, 0.375, 0.2257], ["As", 0.375, 0.125, 0.2257], ["As", 0.125, 0.875, 0.2257], ["As", 0.375, 0.625, 0.2257], ["As", 0.625, 0.375, 0.2257], ["As", 0.875, 0.125, 0.2257], ["As", 0.625, 0.875, 0.2257], ["As", 0.875, 0.625, 0.2257], ["In", 0.0, 0.25, 0.1805], ["In", 0.25, 0.0, 0.1805], ["In", 0.0, 0.75, 0.1805], ["In", 0.25, 0.5, 0.1805], ["In", 0.5, 0.25, 0.1805], ["In", 0.75, 0.0, 0.1805], ["In", 0.5, 0.75, 0.1805], ["In", 0.75, 0.5, 0.1805], ["As", 0.125, 0.125, 0.1354], ["As", 0.375, 0.375, 0.1354], ["As", 0.125, 0.625, 0.1354], ["As", 0.375, 0.875, 0.1354], ["As", 0.625, 0.125, 0.1354], ["As", 0.875, 0.375, 0.1354], ["As", 0.625, 0.625, 0.1354], ["As", 0.875, 0.875, 0.1354], ["In", 0.9936, 0.0065, 0.0885], ["In", 0.2452, 0.2547, 0.0924], ["In", 0.9937, 0.5082, 0.09], ["In", 0.2501, 0.7458, 0.0905], ["In", 0.5024, 0.0001, 0.0937], ["In", 0.7502, 0.2492, 0.0873], ["In", 0.5045, 0.4948, 0.089], ["In", 0.7585, 0.7414, 0.0906], ["As", 0.1317, 0.3915, 0.05], ["As", 0.3701, 0.1197, 0.0538], ["As", 0.1221, 0.8741, 0.0469], ["As", 0.3575, 0.6003, 0.0465], ["As", 0.6316, 0.3752, 0.0386], ["As", 0.8778, 0.133, 0.0364], ["As", 0.6281, 0.872, 0.0521], ["As", 0.8795, 0.6289, 0.0372], ["In", 0.0271, 0.2715, 0.9986], ["In", 0.2426, 0.0083, 0.0067], ["In", 0.0248, 0.7495, 0.9948], ["In", 0.2588, 0.4649, 0.9896], ["In", 0.4906, 0.2344, 0.0066], ["In", 0.7609, 0.9678, 0.0032], ["In", 0.4767, 0.7532, 0.0191], ["In", 0.7782, 0.4864, 0.9904], ["O", 0.3803, 0.9827, 0.5328], ["O", 0.9842, 0.1181, 0.7897], ["O", 0.7532, 0.7336, 0.8611], ["O", 0.4129, 0.3133, 0.717], ["Si", 0.8001, 0.9106, 0.6059], ["Si", 0.3248, 0.4384, 0.8151], ["Si", 0.4415, 0.0588, 0.7718], ["O", 0.7952, 0.5636, 0.7271], ["O", 0.8785, 0.9122, 0.4816], ["O", 0.1174, 0.6675, 0.7764], ["O", 0.438, 0.9645, 0.9226], ["O", 0.8252, 0.639, 0.6572], ["Al", 0.3027, 0.052, 0.8981], ["O", 0.3747, 0.8688, 0.9907], ["O", 0.8148, 0.1483, 0.8952], ["O", 0.7289, 0.4541, 0.6311], ["O", 0.6965, 0.5183, 0.8637], ["Si", 0.3686, 0.4335, 0.5767], ["Si", 0.0448, 0.6958, 0.5299], ["Si", 0.6647, 0.0162, 0.8148], ["Si", 0.1153, 0.5172, 0.8655], ["O", 0.7549, 0.5962, 0.5791], ["O", 0.9928, 0.6268, 0.7101], ["Si", 0.7195, 0.7133, 0.5626], ["O", 0.5786, 0.0574, 0.7768], ["Si", 0.708, 0.6289, 0.8377], ["Si", 0.0378, 0.8969, 0.6442], ["O", 0.1399, 0.4974, 0.6405], ["O", 0.8418, 0.2173, 0.5026], ["O", 0.171, 0.1603, 0.9906], ["O", 0.2894, 0.9636, 0.6687], ["Si", 0.1375, 0.4022, 0.6067], ["Si", 0.728, 0.4243, 0.8959], ["Si", 0.9445, 0.149, 0.9027], ["O", 0.9076, 0.9935, 0.7326], ["O", 0.2078, 0.3184, 0.491], ["O", 0.258, 0.1604, 0.5358], ["Si", 0.8233, 0.7518, 0.9002], ["O", 0.6109, 0.1263, 0.4781], ["Si", 0.2337, 0.6497, 0.9332], ["O", 0.0485, 0.4709, 0.7597], ["O", 0.6701, 0.3062, 0.8854], ["Si", 0.7034, 0.3294, 0.6424], ["Si", 0.5092, 0.2434, 0.6018], ["O", 0.3859, 0.1862, 0.7836], ["O", 0.5628, 0.6335, 0.4791], ["O", 0.3431, 0.5071, 0.6667], ["O", 0.1332, 0.1283, 0.4705], ["Si", 0.3426, 0.8786, 0.9446], ["O", 0.7041, 0.9661, 0.6314], ["O", 0.0137, 0.8465, 0.7679], ["O", 0.6343, 0.9129, 0.951], ["Si", 0.2804, 0.4334, 0.4901], ["O", 0.2813, 0.378, 0.7744], ["O", 0.0373, 0.8676, 0.6905], ["O", 0.0561, 0.8372, 0.9291], ["Si", 0.4047, 0.9482, 0.6908], ["O", 0.3998, 0.7957, 0.8365], ["O", 0.3506, 0.3012, 0.9786], ["O", 0.2245, 0.4891, 0.8412], ["O", 0.102, 0.8049, 0.6195], ["O", 0.4049, 0.0344, 0.7276], ["Si", 0.8066, 0.5546, 0.621], ["Si", 0.9514, 0.8703, 0.7272], ["O", 0.9893, 0.8138, 0.5407], ["O", 0.3722, 0.397, 0.4577], ["O", 0.7907, 0.6192, 0.801], ["O", 0.5587, 0.706, 0.9709], ["O", 0.3059, 0.543, 0.9384], ["O", 0.6885, 0.9887, 0.7078], ["O", 0.0665, 0.6878, 0.4826], ["Si", 0.2251, 0.0502, 0.641], ["Si", 0.313, 0.89, 0.8273], ["O", 0.7532, 0.7894, 0.599], ["Si", 0.9357, 0.3021, 0.5138], ["Si", 0.325, 0.8606, 0.5298], ["O", 0.0149, 0.5241, 0.834], ["O", 0.6398, 0.4887, 0.7753], ["O", 0.2852, 0.8334, 0.5744], ["Si", 0.2021, 0.7495, 0.5959], ["O", 0.4056, 0.5494, 0.5953], ["O", 0.9126, 0.9108, 0.6302], ["O", 0.8627, 0.8808, 0.9004], ["Si", 0.3777, 0.6061, 0.6372], ["O", 0.9024, 0.8894, 0.9781], ["O", 0.1917, 0.1834, 0.8213], ["O", 0.8931, 0.3845, 0.549], ["O", 0.5252, 0.6594, 0.7366], ["O", 0.4179, 0.8252, 0.7073], ["O", 0.0172, 0.1499, 0.8636], ["O", 0.1996, 0.3616, 0.6933], ["Si", 0.5109, 0.2685, 0.6882], ["O", 0.8605, 0.4045, 0.8926], ["O", 0.7891, 0.7607, 0.5235], ["Si", 0.2398, 0.241, 0.9596], ["Si", 0.5536, 0.0196, 0.9412], ["Si", 0.2181, 0.4851, 0.679], ["O", 0.8546, 0.7812, 0.7173], ["O", 0.4142, 0.771, 0.5138], ["Si", 0.8643, 0.6542, 0.7029], ["Si", 0.3216, 0.2051, 0.8319], ["O", 0.2234, 0.1989, 0.7358], ["O", 0.026, 0.3179, 0.8143], ["Si", 0.1559, 0.2032, 0.5094], ["O", 0.1929, 0.5687, 0.7141], ["Al", 0.9586, 0.2668, 0.6546], ["O", 0.2168, 0.8494, 0.7976], ["O", 0.5645, 0.1754, 0.7136], ["Si", 0.8746, 0.8681, 0.5268], ["Si", 0.1004, 0.7873, 0.7966], ["O", 0.1472, 0.679, 0.5599], ["Si", 0.6335, 0.9309, 0.6709], ["O", 0.4566, 0.2319, 0.646], ["Si", 0.348, 0.0883, 0.56], ["O", 0.5869, 0.6699, 0.8213], ["Si", 0.6182, 0.7763, 0.9383], ["O", 0.2221, 0.1701, 0.6601], ["Si", 0.8717, 0.0725, 0.7687], ["O", 0.4774, 0.6678, 0.6579], ["Si", 0.9626, 0.3894, 0.9224], ["O", 0.6031, 0.8451, 0.4866], ["O", 0.0924, 0.4526, 0.5657], ["O", 0.2649, 0.3712, 0.5975], ["O", 0.2287, 0.8534, 0.498], ["O", 0.9772, 0.2549, 0.9295], ["Si", 0.513, 0.7336, 0.698], ["O", 0.5576, 0.7749, 0.8972], ["O", 0.4175, 0.5223, 0.803], ["O", 0.379, 0.1236, 0.8608], ["Si", 0.9643, 0.4866, 0.5642], ["Si", 0.7666, 0.5179, 0.7708], ["O", 0.1485, 0.6547, 0.9699], ["Al", 0.5372, 0.794, 0.8471], ["Si", 0.6892, 0.1755, 0.8828], ["Al", 0.6697, 0.1065, 0.7333], ["O", 0.5413, 0.0858, 0.9815], ["O", 0.2055, 0.5336, 0.4754], ["O", 0.3838, 0.9796, 0.8014], ["Si", 0.5411, 0.739, 0.5064], ["Si", 0.1616, 0.2354, 0.6951], ["O", 0.2849, 0.0529, 0.5993], ["O", 0.6415, 0.2545, 0.6086], ["O", 0.7446, 0.7328, 0.938], ["O", 0.358, 0.3295, 0.8407], ["Si", 0.3244, 0.2761, 0.7491], ["O", 0.1569, 0.3456, 0.9599], ["O", 0.473, 0.3552, 0.5801], ["O", 0.6211, 0.801, 0.6823], ["O", 0.696, 0.462, 0.9396], ["O", 0.9585, 0.5947, 0.5364], ["O", 0.9289, 0.6749, 0.9029], ["O", 0.6104, 0.9114, 0.8331], ["O", 0.0694, 0.4397, 0.9003], ["O", 0.8293, 0.9518, 0.5606], ["O", 0.5937, 0.717, 0.5501], ["O", 0.9765, 0.0459, 0.9301], ["O", 0.0307, 0.2223, 0.6949], ["Al", 0.0475, 0.7443, 0.8882], ["O", 0.6661, 0.1301, 0.8391], ["O", 0.7885, 0.9999, 0.7979], ["O", 0.6094, 0.1025, 0.9104], ["Si", 0.9827, 0.4352, 0.799], ["O", 0.0517, 0.7821, 0.8403], ["O", 0.1502, 0.6352, 0.8911], ["Si", 0.0566, 0.1908, 0.8204], ["O", 0.4613, 0.1479, 0.573], ["O", 0.789, 0.1635, 0.7516], ["O", 0.2737, 0.6849, 0.6284], ["O", 0.3392, 0.459, 0.5313], ["Si", 0.0859, 0.5869, 0.7409], ["O", 0.8546, 0.4265, 0.7868], ["O", 0.3035, 0.7628, 0.9259], ["O", 0.2486, 0.9726, 0.9437], ["O", 0.972, 0.3787, 0.4777], ["O", 0.2618, 0.1767, 0.9197], ["Al", 0.5309, 0.5827, 0.7802], ["O", 0.5082, 0.9745, 0.6623], ["O", 0.8201, 0.2727, 0.6532], ["O", 0.6128, 0.3486, 0.6774], ["O", 0.2614, 0.9455, 0.8663], ["O", 0.9281, 0.5136, 0.6091], ["O", 0.9345, 0.4234, 0.9678], ["O", 0.0431, 0.2323, 0.5315], ["Si", 0.9506, 0.9176, 0.9341], ["O", 0.0988, 0.0124, 0.6364], ["O", 0.055, 0.3068, 0.6209]]}, "definitions": "The barrier for holes is the channel's valence edge less the insulator's, and that for electrons is the insulator's conduction edge less the channel's. By our own rule, the glass's valence edge passes over one filled level for every 20 anions, which in oxides usually puts it 0.2 to 0.7 eV under the highest, and with nitrogen can put it further. Its conduction edge passes over up to as many empty levels that are spread over fewer than ten atoms.", "run_times": ["r²SCAN and HSE06 on the channel's crystal in our DFT code (8 atoms): 52 s on 16 vCPUs (AMD EPYC).", "melt, quench and vibrations of the glass with PET-MAD, 6 runs (118 atoms): 2,426 to 2,746 s each on 4 vCPUs (AMD EPYC).", "r²SCAN relaxation of the glass in our DFT code, 6 runs (118 atoms): 82 to 181 s each on 16 vCPUs (AMD EPYC, Intel Xeon).", "levels of the glass in our DFT code, once with HSE06 and twice with dielectric-dependent PBE0, 6 runs (118 atoms): 219 to 574 s each on 16 vCPUs (AMD EPYC, Intel Xeon).", "melt and quench of the insulator on the channel with PET-MAD, 10 runs (274 atoms): 882 to 1,905 s each on 16 vCPUs (AMD EPYC, Intel Xeon).", "r²SCAN relaxation of the stack in our DFT code, 10 runs (274 atoms): 274 to 834 s each on 16 vCPUs (AMD EPYC, Intel Xeon)."]}